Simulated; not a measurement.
{"formula": "YRhSn2", "space_group": "Cmcm", "property": "relaxed structure and formation energy", "method": {"name": "r²SCAN", "program": "dft", "known_error": "On alloys and other crystals with few anions or none in our tests, it missed measured formation enthalpies by 0.05 eV per atom and volumes by 1.5% on average. Its competing phases and elements may have used any of our builds. Put on one zero, their energies agreed within 0.13 meV per atom in nine of ten, but about one magnetic run in fifty ended in another state."}, "notes": ["A learned potential took the relaxation's first steps, and DFT finished it. No distortion of lower symmetry was looked for, except any that an order of spins or orbitals brings, so the crystal may be unstable against one.", "The values with spin–orbit coupling rest on a further run, with no atom moved. All the others leave it out.", "The hull is built from a list of measured and predicted phases of these elements, in the same method. Most of those were relaxed by a learned potential and then loosely by DFT, which in a few left the potential's cell as it was.", "In our tests the cohesive energies of 22 transition metals missed by 0.4 eV per atom on average, and a compound carries its elements' errors in proportion.", "The states at the Fermi level are averaged over about 0.1 eV.", "The formation energy is relative to hcp Y (ferromagnetic in r²SCAN, unlike the real metal; the moments lower that metal by about 40 meV per Y atom), fcc Rh and grey Sn.", "r²SCAN puts grey tin, the reference for Sn, about 0.1 eV per atom too far below white tin, the metal (against the real difference in Mehl et al., arXiv:2010.07168). So a metal's formation energy can be about 0.1 eV too high for each Sn atom, as our fit to measured intermetallics also finds, with a wide scatter. That changes its energy above the hull only where elemental Sn is a competing phase."], "structure": {"cell": {"a": 4.399, "b": 10.888, "c": 7.269}, "sites": [["Y", "4c", 0, 0.0714, 0.25], ["Rh", "4c", 0, 0.8006, 0.25], ["Sn", "8f", 0, 0.3592, 0.0421]], "relaxed_in": "r²SCAN", "before_relaxation": {"source": "a calculated one from the Alexandria database", "space_group": "Cmcm", "cell": {"a": 4.426, "b": 10.957, "c": 7.306}, "sites": [["Y", "4c", 0, 0.072, 0.25], ["Rh", "4c", 0, 0.8015, 0.25], ["Sn", "8f", 0, 0.3602, 0.0411]]}}, "values": {"formation_energy_eV_per_atom": -0.766, "energy_above_hull_meV_per_atom": 5, "cohesive_energy_eV_per_atom": 4.79, "band_gap_eV": 0.0, "states_at_fermi_level_per_eV_per_atom": 0.38, "unenhanced_sommerfeld_coefficient_mJ_per_K2_per_mol_of_atoms": 0.89, "density_g_per_cm3": 8.19, "volume_Å3_per_atom": 21.76, "magnetic_order": "none", "formation_energy_with_spin_orbit_eV_per_atom": -0.763, "band_gap_with_spin_orbit_eV": 0.0, "states_at_fermi_level_with_spin_orbit_per_eV_per_atom": 0.38, "dimensions_of_bonding": 3, "is_polar": false, "nearest_neighbours_Å": {"Rh–Sn": 2.74, "Y–Rh": 2.95}, "neighbours": {"Y": "3 Rh (1 at 2.95 and 2 at 3.33 Å) and 10 Sn (4 at 3.15, 2 at 3.48 and 4 at 3.53 Å)", "Rh": "6 Sn (4 at 2.74 and 2 at 2.75 Å) and 3 Y (1 at 2.95 and 2 at 3.33 Å)", "Sn": "3 Rh (2 at 2.74 and 1 at 2.75 Å), 4 Sn (1 at 3.02, 1 at 3.13 and 2 at 3.30 Å) and 5 Y (2 at 3.15, 1 at 3.48 and 2 at 3.53 Å)"}, "shortest_distances_of_other_pairs_Å": {"Y–Y": 3.95}, "lowest_mixture_of_other_formulas": [{"formula": "Y2Rh3Sn5", "space_group": "Cmc2_1", "share_of_atoms": 0.833, "formation_energy_eV_per_atom": -0.755, "structure_is_from": "the Materials Project"}, {"formula": "YSn", "space_group": "Cmcm", "share_of_atoms": 0.167, "formation_energy_eV_per_atom": -0.853, "structure_is_by_analogy": true}], "energy_above_that_mixture_meV_per_atom": 5}, "notes_on_the_results": {"notes": ["Another structure of this formula, one built by analogy with a form of CeRhSn₂, in space group Cmcm too but with its atoms arranged differently, lies 12 meV per atom above the crystal.", "The relaxed crystal is itself among the listed phases, one from Alexandria.", "No lower state came from starting with parallel or opposed spins."]}, "run_times": {"relaxation_and_ground_state": ["The learned potential PET-MAD, first guess at the structure, which DFT may not use (8 atoms): 12 s on 4 vCPUs (AMD EPYC).", "r²SCAN single point, 7 runs (8 atoms): from 9 s (192 k-points, light settings) to 19 s (192 k-points, spin-polarised, light settings) on 4 vCPUs (AMD EPYC), summing to 1.8 min.", "r²SCAN single point, 4 runs (16 atoms, 96 k-points, spin-polarised, light settings): 8 to 20 s each on 16 vCPUs (AMD EPYC), summing to 54 s.", "r²SCAN relaxation, 2 runs (8 atoms): 5 s (240 k-points, 6 steps) and 14 s (540 k-points, 5 steps) on 16 vCPUs (AMD EPYC).", "r²SCAN single point with band energies (8 atoms, 300 k-points, bands at 244 k-points): 12 s on 16 vCPUs (AMD EPYC).", "r²SCAN single point with density of states (8 atoms, 108 k-points, 864-point k-mesh for the density of states): 27 s on 4 vCPUs (AMD EPYC).", "r²SCAN+SOC single point with density of states (8 atoms, 108 k-points, 864-point k-mesh for the density of states): 24 s on 16 vCPUs (AMD EPYC).", "Together these used 39 vCPU-minutes."]}}